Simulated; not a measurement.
{"formula": "LaMnAs2", "space_group": "P4/nmm", "property": "Bader charges", "method": {"name": "r²SCAN, with Bader's analysis of the density", "program": "our DFT code", "known_error": "In our tests on over 100 crystals, our DFT code's and VASP's mean charges of an element differed by 0.01 e in the median, and by about 0.3 e at most, in perchlorates, where our DFT code's match a calculation with all the electrons."}, "notes": ["Sites are numbered by element in the order of the structure's list, and are given only where an element's atoms differ by 0.05 e or more.", "A Bader charge is not an oxidation state: in a salt it's usually smaller, and in an alloy it also counts how the atoms share the space.", "Our own script averages the atoms' charges, and gives any maximum of the density on a bond between two like atoms of a non-metal or metalloid to those atoms.", "Electrons between the atoms, as in an electride, count as an atom's unless the density has a maximum there.", "The remaining notes are on the crystal's structure and ground state.", "A non-collinear magnetic order, of which none was calculated, may be lower.", "r²SCAN can give a metal moments that are too large, or that the real one lacks, and can choose the wrong order."], "caution": "The crystal's structure or ground state is in some doubt; see the notes after the results.", "structure": {"origin_choice": 2, "cell": {"a": 4.064, "c": 10.679}, "sites": [["La", "2c", 0.25, 0.25, 0.2777], ["Mn", "2a", 0.75, 0.25, 0], ["As", "2b", 0.75, 0.25, 0.5], ["As", "2c", 0.25, 0.25, 0.8506]], "relaxed_in": "r²SCAN", "starting_structure": "a calculated one from the Alexandria database"}, "values": {"mean_charges_e": {"La": 1.57, "Mn": 0.61, "As": -1.09}, "charges_of_unlike_sites_e": {"As1": -0.7, "As2": -1.48}, "mean_basin_volumes_Å3": {"La": 21.9, "Mn": 13.9, "As": 26.2}}, "ground_state": {"method": "r²SCAN", "program": "our DFT code", "energy_above_hull_meV_per_atom": 96, "magnetic_order": "antiferromagnetic"}, "notes_on_the_results": {"notes": ["The remaining notes are on the crystal's structure and ground state.", "In its magnetic order, a distortion strains the crystal by up to 0.9% and shifts atoms by up to 0.04 Å, which is averaged out in the structure that is given."]}, "run_times": {"this_property": ["Our DFT code, r²SCAN single point with Bader charges (16 atoms, 240 k-points, spin-polarised): 94 s on 16 vCPUs (Intel Xeon)."]}}